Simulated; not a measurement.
{"formula": "ErAsTe", "space_group": "Pnma", "property": "dielectric response", "method": {"name": "r²SCAN perturbation theory, at 0 K", "program": "our DFT code", "known_error": "In our tests against measurements, in r²SCAN, electronic permittivities of main-group and closed-shell compounds were typically 4% too high (65 crystals), and static ones from 20 to 40 were 16% off (20, mostly measured at room temperature), but no tested crystal had 4f in the core without being an oxide."}, "notes": ["In our tests on crystals that have gaps under 1.5 eV and no Pb or Bi, the electronic permittivity was up to 40% off.", "The indices and the reflectance, at normal incidence, hold well below the gap and above the vibrations, and the polarisability is by Clausius and Mossotti's relation. A single permittivity is a mean over directions, and the single index and the reflectance follow from the mean electronic permittivity. The principal indices are listed lowest first, and the birefringence is their spread.", "Tensors have x along a and y in the plane of a and b, and a Born tensor is that of the atom at its site's listed position, with a row for each direction of the field.", "The listed frequencies are harmonic, at Γ and transverse, with each degenerate set given once. Stability away from Γ wasn't calculated.", "The values leave out spin–orbit coupling.", "The remaining notes are on the crystal's structure and ground state.", "Er is calculated as trivalent, with its 4f electrons held in the core, so their moment and levels are left out. Its PAW file is pslibrary's, regenerated with an added f projector that was set by agreement with VASP.", "The ground state's values with spin–orbit coupling are our DFT code's without it, plus the changes that VASP finds in r²SCAN, since our DFT code can't add it with our PAW files that hold 4f electrons in the core."], "caution": "Some of these results are doubtful; see the notes after them.", "structure": {"cell": {"a": 7.479, "b": 4.028, "c": 9.842}, "sites": [["Er", "4c", 0.2325, 0.25, 0.1583], ["As", "4c", 0.0969, 0.25, 0.4604], ["Te", "4c", 0.0835, 0.25, 0.851]], "relaxed_in": "r²SCAN", "starting_structure": "a measured one from the Crystallography Open Database"}, "values": {"static_permittivity": 25.0, "electronic_permittivity": 18.3, "ionic_permittivity": 6.75, "refractive_index": 4.27, "principal_refractive_indices": [3.934, 4.301, 4.564], "birefringence": 0.631, "reflectance_below_the_gap": 0.385, "electronic_polarisability_Å3_per_formula_unit": 15.1, "static_permittivity_tensor": [[27.8, 0, 0], [0, 26.9, 0], [0, 0, 20.4]], "electronic_permittivity_tensor": [[18.5, 0, 0], [0, 20.8, 0], [0, 0, 15.5]], "born_charges_e": [{"site": "Er", "mean": 3.58, "tensor": [[3.85, 0, -1.03], [0, 3.37, 0], [0.06, 0, 3.51]]}, {"site": "As", "mean": -0.62, "tensor": [[-0.33, 0, -0.74], [0, 0.02, 0], [-1.04, 0, -1.56]]}, {"site": "Te", "mean": -2.95, "tensor": [[-3.52, 0, 0.18], [0, -3.39, 0], [-0.29, 0, -1.95]]}], "infrared_active_frequencies_cm-1": [70, 79, 93, 102, 106, 110, 127, 131, 132, 136, 161, 166], "permittivity_that_each_adds": [0.01, 0.97, 0.0, 0.0, 0.01, 0.25, 0.04, 2.03, 1.57, 1.08, 0.49, 0.3], "other_optical_frequencies_cm-1": [62, 68, 78, 83, 90, 96, 106, 109, 110, 120, 121, 124, 136, 141, 144, 172, 173, 184, 184, 225, 228], "highest_polar_longitudinal_frequency_cm-1": 173}, "ground_state": {"method": "r²SCAN", "program": "our DFT code", "energy_above_hull_meV_per_atom": 0, "magnetic_order_without_4f_moments": "none"}, "notes_on_the_results": {"notes": ["The k-mesh may be coarse for the vibrations. It wasn't refined further, since a small error in their forces would change the static permittivity by under 4%.", "The least direct gap is only 0.39 eV in r²SCAN, whose gaps are usually too narrow, so the electronic permittivity and the figures that grow with it may be too large. In our tests r²SCAN's ε∞ was 7% above measurement in GaAs, but 29% in Cu₂O, whose band edge has d states.", "Of the 6.75 that the ions add to the mean permittivity, 2.03 comes from the vibration at 131 cm⁻¹ (kinetic energy 59% Te and 41% Er), 1.57 from that at 132 cm⁻¹ (50% Te and 49% Er) and 1.08 from that at 136 cm⁻¹ (52% Er and 48% Te). The lowest vibration that adds 0.1 or more is at 79 cm⁻¹ (59% Er, 23% As and 18% Te), and adds 0.97. The polar vibrations' mean frequency, weighted by what each adds and taken over inverse squares, is 119 cm⁻¹.", "The lowest optical vibration's kinetic energy is 68% Er and 32% Te, and the highest one's 97% As.", "The structure's symmetry forbids piezoelectricity.", "The remaining notes are on the crystal's structure and ground state.", "Learned potentials relaxed some other structures of this formula and put them higher, and DFT didn't calculate them, so one may still be lower.", "The ground state's band edges weren't searched for again with spin–orbit coupling, so its gap with that may be too wide.", "Without spin–orbit coupling, a narrow gap in r²SCAN of a compound of Sb, Te, Hg or Tl can be too wide as well as too narrow."]}, "run_times": {"this_property": ["Our DFT code, r²SCAN DFPT Γ-point phonons, permittivity and Born charges with their ground state (12 atoms, 126 k-points, 2,640-point k-mesh for the field's response in a reduced basis): 21 min on 16 vCPUs (AMD EPYC).", "Our DFT code, r²SCAN DFPT permittivity and Born charges with their ground state (12 atoms, 540 k-points, 4,368-point k-mesh for the field's response in a reduced basis): 18 min on 32 vCPUs (AMD EPYC).", "Together these used 15 vCPU-hours."]}}